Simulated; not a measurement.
{"formula": "Zn5SeS4", "space_group": "I-4m2", "property": "elastic stiffness", "method": {"name": "r²SCAN, from the stresses under strains of about 1% with the atoms relaxed, at 0 K", "program": "dft", "known_error": "In our tests of r²SCAN on semiconductors and insulators without moments, the bulk modulus was typically 6% from the measured one (167 crystals), and the shear modulus 4%, mostly too high (57)."}, "notes": ["The constants are the independent ones, in Voigt's notation, with x along a and y in the plane of a and b.", "The first three moduli are a polycrystal's, as Hill's means of Reuss's and Voigt's bounds, and they give the sound speeds and the Debye temperature. The hydrostatic bulk modulus is a single crystal's, in the limit of zero pressure. The minimum conductivity is Cahill's estimate of what vibrations alone would carry in the same solid fully disordered, at high temperature, and isn't the crystal's.", "An elastically stable crystal can still have unstable vibrations.", "The remaining notes are on the crystal's structure and ground state.", "The gap in r²SCAN is typically 20 to 30% too narrow, by our tests."], "values": {"bulk_modulus_GPa": 75.7, "shear_modulus_GPa": 34.5, "young_modulus_GPa": 89.8, "poisson_ratio": 0.3, "elastically_stable": true, "elastic_constants_GPa": {"C11": 131, "C12": 34.4, "C13": 61.6, "C33": 103, "C44": 47.8, "C66": 21.1}, "density_g_per_cm3": 4.4, "hydrostatic_bulk_modulus_GPa": 75.7, "bulk_modulus_bounds_GPa": [75.7, 75.7], "shear_modulus_bounds_GPa": [31.7, 37.2], "universal_anisotropy_index": 0.87, "bulk_over_shear_modulus": 2.2, "young_moduli_along_x_y_z_GPa": [94.3, 94.3, 57.5], "linear_compressibilities_along_x_y_z_per_TPa": [4.39, 4.39, 4.44], "longitudinal_sound_speed_km_per_s": 5.26, "transverse_sound_speed_km_per_s": 2.8, "mean_sound_speed_km_per_s": 3.13, "debye_temperature_K": 342, "minimum_lattice_thermal_conductivity_W_per_m_K": 0.82}, "structure": {"cell": {"a": 3.851, "c": 27.201}, "sites": [["Zn", "2a", 0, 0, 0], ["Zn", "4e", 0, 0, 0.1957], ["Zn", "4e", 0, 0, 0.4022], ["Se", "2c", 0, 0.5, 0.25], ["S", "4f", 0, 0.5, 0.0489], ["S", "4f", 0, 0.5, 0.6468]], "relaxed_in": "r²SCAN", "starting_structure": "a calculated one from the Materials Project"}, "ground_state": {"method": "r²SCAN", "program": "dft", "energy_above_hull_meV_per_atom": 6, "magnetic_order": "none"}, "run_times": {"this_property": ["r²SCAN relaxation in a fixed cell for the elastic constants, 4 runs (10 atoms, 128 k-points): from 11 s (2 steps) to 23 s (5 steps) on 16 vCPUs (AMD EPYC), summing to 66 s."]}}